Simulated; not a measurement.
{"formula": "TiIr2Al3", "space_group": "Pmc2_1", "property": "optical response and colour of a metal", "method": {"name": "r²SCAN", "program": "dft", "known_error": "In our tests on 21 metals, its reflectance near 633 nm missed the measured one by 4 percentage points in the median, but by 19 to 28 in copper, TiN and AuAl₂, and in an earlier test by 38 in VN."}, "notes": ["The spectrum is that of independent particles, without local fields or spin–orbit coupling. The free electrons' damping isn't calculated, but taken as 0.1 eV. The transitions between bands are smeared by 0.1 eV, and their lifetimes, which would smooth peaks and dips, are left out.", "A reflectance is a flat surface's at normal incidence, and the colour is that of its mirror reflection in daylight. They and ε are means over polarisations. The film is free-standing and has that mean ε, and the sunlight is AM1.5G. The sphere is far smaller than the wavelength, and a value for a range is a mean over photon energy.", "The lowest plasmon is taken as the first energy at which ε₁ rises through zero with an ε₂ under 2, or under 5 if that zero is sharp. The strongest peak of energy loss can lie far higher. Over 8 eV ε₁ often grazes zero, so the plasmon can be many eV wide, and another zero could have counted. Its energy hasn't been tested against measurement."], "values": {"unscreened_plasma_energy_of_free_electrons_eV": 2.82, "least_unscreened_plasma_energy_over_polarisations_eV": 1.14, "polarisation_of_plasmon_and_onset": "along a", "lowest_plasmon_eV": 19.56, "interband_onset_eV": null, "reflectance_percent": {"450 nm": 48, "550 nm": 47, "633 nm": 49, "650 nm": 49}, "permittivity_at_633_nm": {"ε1": 7.1, "ε2": 19}, "interband_ε2": {"0.5 eV": 24, "0.75 eV": 33, "1 eV": 25, "1.25 eV": 27, "1.5 eV": 23, "2 eV": 19, "3 eV": 16, "5 eV": 13}, "colour_CIELAB": {"L*": 75, "a*": 1, "b*": 0, "C*": 1}, "sunlight_absorbed_by_an_opaque_piece_percent": 48, "daylight_through_a_10_nm_film_percent": 24, "width_of_hyperbolic_range_eV": 0.14, "absorption_of_a_small_sphere_in_water_um2_per_um3": {"400 to 700 nm": 11, "700 to 1350 nm": 4.3}, "mean_interband_ε2_from_800_to_2500_nm": 27}, "structure": {"cell": {"a": 4.061, "b": 7.862, "c": 5.662}, "sites": [["Ti", "2a", 0, 0.0946, 0], ["Ir", "2a", 0, 0.4082, 0.1929], ["Ir", "2b", 0.5, 0.0855, 0.7007], ["Al", "2a", 0, 0.2798, 0.5918], ["Al", "2b", 0.5, 0.2262, 0.2979], ["Al", "2b", 0.5, 0.4, 0.8841]], "relaxed_in": "r²SCAN", "starting_structure": "a calculated one from the Alexandria database"}, "ground_state": {"method": "r²SCAN", "program": "dft", "energy_above_hull_meV_per_atom": 93, "magnetic_order": "none"}, "notes_on_the_results": {"notes": ["The free electrons' plasma energy is 2.82 eV (4.3 along a, 2.0 along b and 1.1 along c). The plasmon is given for light polarised along a, where the crystal conducts best. That polarisation's ε₁ first rises through zero at 1.16 eV, but with an ε₂ of 23 that is too damped to count as a plasmon. The lowest zero that is sharp, or has little loss, is the plasmon at 19.56 eV.", "Up to 8 eV, the mean ε₂ of the transitions between bands has a local peak of 34 at 0.7 eV. For light polarised along a, the ε₂ of the transitions between bands is already over 1 at 0.3 eV, the lowest energy that is looked at, so no onset is given. A clear window, in which it stays under 1 just above the plasmon, is looked for only where the plasmon lies under 5 eV.", "The absorption of a small sphere of it in water has no strong, clear peak between 0.5 and 5 eV, but rises to 38 μm² per μm³ by 5 eV. The sphere's plasmon needs ε₁ near −3.5 and a small ε₂.", "From 0.3 eV, the lowest energy that is looked at, to 0.44 eV the crystal is hyperbolic: ε₁ is negative for one polarisation and positive for another, and in both larger in size than ε₂. The loss matters least at 0.30 eV, where ε is −142 + 87i along a, 1.4 + 39i along b and 36 + 14i along c. Its upper end is set by the negative ε₁, and just beyond it ε is −45 + 45i along a."]}, "run_times": {"this_property": ["r²SCAN single point with independent-particle optics (12 atoms, 320 k-points, 160-point k-mesh for the optics, 142 bands, k·p interpolation between the k-points): 1.9 min on 4 vCPUs (AMD EPYC)."]}}